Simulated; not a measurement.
{"formula": "RbY2InS4", "space_group": "P-6m2", "property": "relaxed structure and formation energy", "method": {"name": "r²SCAN+rVV10", "program": "dft"}, "notes": ["A learned potential took the relaxation's first steps, and DFT finished it. No distortion of lower symmetry was looked for, except any that an order of spins or orbitals brings, so the crystal may be unstable against one.", "The hull is built from a list of measured and predicted phases of these elements, in the same method. Most of those were relaxed by a learned potential and then loosely by DFT, which in a few left the potential's cell as it was.", "In our tests the cohesive energies of 22 transition metals missed by 0.4 eV per atom on average, and a compound carries its elements' errors in proportion.", "A label such as S1 counts that element's sites, in the structure's order.", "The formation energy is relative to bcc Rb, hcp Y (ferromagnetic in r²SCAN+rVV10, unlike the real metal; the moments lower that metal by about 40 meV per Y atom), fcc In and orthorhombic S₈.", "Our list of phases has no other structure of this formula, so none was compared.", "The gap in r²SCAN+rVV10 is typically 20 to 30% too narrow, by our tests."], "structure": {"cell": {"a": 3.997, "c": 15.086}, "sites": [["Rb", "1a", 0, 0, 0], ["Y", "2h", "1/3", "2/3", 0.2541], ["In", "1f", "2/3", "1/3", 0.5], ["S", "2g", 0, 0, 0.3534], ["S", "2i", "2/3", "1/3", 0.1549]], "relaxed_in": "r²SCAN+rVV10", "before_relaxation": {"source": "a calculated one from the Open Quantum Materials Database", "space_group": "P-6m2", "cell": {"a": 4.034, "c": 15.169}, "sites": [["Rb", "1a", 0, 0, 0], ["Y", "2h", "1/3", "2/3", 0.2539], ["In", "1f", "2/3", "1/3", 0.5], ["S", "2g", 0, 0, 0.3528], ["S", "2i", "2/3", "1/3", 0.155]]}}, "values": {"formation_energy_eV_per_atom": -1.903, "energy_above_hull_meV_per_atom": 34, "cohesive_energy_eV_per_atom": 4.96, "band_gap_eV": 1.89, "gap_is_direct": false, "least_direct_gap_eV": 2.51, "density_g_per_cm3": 4.03, "volume_Å3_per_atom": 26.1, "magnetic_order": "none", "dimensions_of_bonding": 3, "is_polar": false, "nearest_neighbours_Å": {"Y–S": 2.75, "In–S": 3.2, "Rb–S": 3.28}, "neighbours": {"Rb": "6 S at 3.28 Å [RbS₆ trigonal prism]", "Y": "6 S at 2.75 Å [YS₆ octahedron, angles 87 to 93°]", "In": "6 S at 3.20 Å [InS₆ trigonal prism]", "S1": "3 Y at 2.75 Å and 3 In at 3.20 Å", "S2": "3 Y at 2.75 Å and 3 Rb at 3.28 Å"}, "shortest_distances_of_other_pairs_Å": {"Rb–Rb": 4.0, "Y–Y": 4.0, "In–In": 4.0}, "lowest_mixture_of_other_formulas": [{"formula": "RbYS2", "space_group": "R-3m", "share_of_atoms": 0.5, "formation_energy_eV_per_atom": -2.182, "structure_is_from": "the Materials Project"}, {"formula": "Y2S3", "space_group": "Pnma", "share_of_atoms": 0.312, "formation_energy_eV_per_atom": -2.427, "structure_is_from": "the Materials Project"}, {"formula": "InS", "space_group": "Pnnm", "share_of_atoms": 0.125, "formation_energy_eV_per_atom": -0.706, "structure_is_from": "the Materials Project"}, {"formula": "In", "share_of_atoms": 0.062}], "energy_above_that_mixture_meV_per_atom": 34}, "notes_on_the_results": {"notes": ["Through its 6 S, Y shares edges with 6 Y and 3 In, and corners with 3 In. Through its 6 S, In shares edges with 6 Y and 6 In, and corners with 6 Y. That count leaves out Rb.", "The Y₂S₃ in the mixture lies 10 meV per atom below a measured form, which is in space group P2_1/m (COD 4030479).", "No moments survive from a start with parallel spins.", "The band gap is indirect, from A to M. The least direct gap lies at L."], "on_the_method": {"known_error": "On compounds with a large volume per atom in our tests, it missed measured formation enthalpies by 0.06 eV per atom and volumes by 1.7% on average. Its competing phases and elements may have used any of our builds. Put on one zero, their energies agreed within 0.13 meV per atom in nine of ten, but about one magnetic run in fifty ended in another state."}}, "run_times": {"relaxation_and_ground_state": ["The learned potential PET-MAD, first guess at the structure, which DFT may not use (8 atoms): 9 s on 4 vCPUs (AMD EPYC).", "r²SCAN+rVV10 single point (8 atoms, 72 k-points, spin-polarised): 18 s on 4 vCPUs (Intel Xeon).", "r²SCAN+rVV10 relaxation (8 atoms, 72 k-points, 6 steps): 26 s on 4 vCPUs (Intel Xeon).", "r²SCAN+rVV10 relaxation (8 atoms, 300 k-points, 3 steps): 9 s on 16 vCPUs (Intel Xeon).", "r²SCAN+rVV10 single point with band energies, 2 runs (8 atoms, 72 k-points): 20 s (bands at 50 k-points) and 29 s (bands at 57 k-points) on 4 vCPUs (Intel Xeon).", "Together these used 9.2 vCPU-minutes."]}}